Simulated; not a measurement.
{"formula": "Ba2Au4Sn3Sb", "space_group": "P-4m2", "property": "plasma frequency and Fermi velocity", "method": {"name": "r²SCAN", "program": "The DFT code and BoltzTraP2 26.3.1", "known_error": "In our tests on 28 metals, its plasma frequencies missed the measured ones by 13% in the median and were mostly too high, most of all in the magnets Fe and FeSn, at 1.7 and 2.6 times the measured."}, "notes": ["BoltzTraP2 interpolated the bands from 1320 irreducible k-points. The sums over the Fermi surface are at 300 K, without spin–orbit coupling. The plasma frequency is Drude's, unscreened. All electrons are taken to have one mean free path λ, which isn't calculated. Correlations that make electrons heavier are left out."], "structure": {"cell": {"a": 4.879, "c": 11.147}, "sites": [["Ba", "2g", 0, 0.5, 0.2428], ["Au", "1a", 0, 0, 0], ["Au", "1b", 0.5, 0.5, 0], ["Au", "2g", 0, 0.5, 0.6313], ["Sn", "1c", 0.5, 0.5, 0.5], ["Sn", "2g", 0, 0.5, 0.8771], ["Sb", "1d", 0, 0, 0.5]], "relaxed_in": "r²SCAN", "starting_structure": "a calculated one from the Alexandria database"}, "values": {"plasma_frequency_eV": 4.25, "rms_fermi_velocity_1e5_m_per_s": 6.77, "resistivity_times_mean_free_path_1e-16_ohm_m2": 19.5, "lowest_plasma_frequency_eV": 2.54, "highest_plasma_frequency_eV": 4.89, "resistivity_times_mean_free_path_along_best_axis_1e-16_ohm_m2": 14.9, "resistivity_times_mean_free_path_along_worst_axis_1e-16_ohm_m2": 51.2}, "ground_state": {"method": "r²SCAN", "program": "dft", "energy_above_hull_meV_per_atom": 29, "magnetic_order": "none"}, "notes_on_the_results": {"notes": ["The plasma frequency is 4.89 eV in the ab plane and 2.54 along c, with a root mean square of 4.25. On their own k-mesh, these sums have 0.40 states per eV and atom at the Fermi level.", "The resistivity times λ is 14.9 × 10⁻¹⁶ Ω m² in the ab plane and 51.2 along c, with a harmonic mean of 19.5."]}, "run_times": {"this_property": ["r²SCAN single point with band energies (10 atoms, 192 k-points, bands at 40 k-points): 30 s on 4 vCPUs (AMD EPYC).", "r²SCAN single point with band energies, 8 runs (10 atoms, 192 k-points): from 11 s (bands at 90 k-points) to 76 s (bands at 1,320 k-points) on 16 vCPUs (AMD EPYC), summing to 5.5 min.", "BoltzTraP2, band interpolation and Boltzmann transport, 5 runs (10 atoms, 4 bands): from 4 s (40 irreducible k-points) to 19 s (1,320 irreducible k-points) on 4 vCPUs (AMD EPYC), summing to 45 s.", "Together these used 92 vCPU-minutes."]}}